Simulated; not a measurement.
{"material": "Al(111) on PdSi(011) (MnP structure)", "family": "metal films on ceramics with which they would react", "design": {"metal": "Al(111)", "substrate": "PdSi(011)"}, "interface": "Al(111) on PdSi(011) (MnP structure)", "metal_structure": "fcc", "model": "A clean film on a clean face, at 0 K. It is strained to a common cell with at least six of its atoms to a layer, and never to a smaller one or a multiple of that, even where the two lattices match, so it usually meets the face at many different sites. The work of adhesion is the work to part them, or twice the metal's surface energy if that is less. The contact angle follows from it by the Young–Dupré equation.", "method": "r²SCAN+rVV10 with PAW at 450 eV, in the DFT code. The learned potential PET-MAD searched for the face's reconstruction and the film's placing, and DFT relaxed the lowest that it found, with the ceramic's lower half held and the film's outer layers rigid. There is no dipole correction. The metal's surface energy is for the film's own strain, by r²SCAN+rVV10, with its own PAW datasets and a smooth cutoff centred on 300 eV. The crystal was strained in the plane as the film is, and its planes' spacing was relaxed. A slab of eight such planes, with one cell in the plane and so no room to reconstruct, was relaxed along its normal, and counted from that crystal. Left free, its planes had moved sideways by under 0.5 Å. With no strain that method gives 1.06 J/m², against 1.03 at 450 eV in the DFT code. Each material's crystal, the ceramic's surface energy and an insulator's band edges were calculated once beforehand, and aren't among this design's timed runs. The crystals and edges are from the DFT code, and a surface energy whose method isn't given above is from the DFT code.", "check_against_measurements": {"summary": "This method failed its check. On 45 pairs that would react, changes in the work of adhesion were 1.3 J/m² from those of liquid drops, mostly read at second hand, where 0.45 was allowed and predicting none gives 0.94. Under half of the large changes had the right sign. The drops' works were divided by 0.78, for temperature. A real drop lies on the products of its reaction, while this film lies on the unreacted crystal. The angle was not scored, and the height and any barrier are unchecked.", "properties": {}}, "caution": "Some of these results are doubtful; see the notes after them.", "work_of_adhesion_J_per_m2": 1.96, "work_to_part_J_per_m2": 1.96, "work_to_part_before_sides_relax_J_per_m2": 2.28, "work_to_part_by_PET_MAD_J_per_m2": 1.63, "given_back_as_sides_relax_J_per_m2": {"film": 0.22, "ceramic": 0.1}, "contact_angle_degrees": 20, "metal_surface_energy_J_per_m2": 1.01, "ceramic_surface_energy_mean_of_both_faces_J_per_m2": 1.44, "first_layer_above_highest_ceramic_atom_angstrom": 1.89, "first_layer_to_nearest_ceramic_atom": {"Al–Si": {"least_angstrom": 2.45, "mean_angstrom": 2.71, "film_atoms": 12, "film_atoms_near_the_least": 7, "near_means_within_angstrom": 0.35}, "Al–Pd": {"least_angstrom": 2.71, "mean_angstrom": 3.06, "film_atoms": 12, "film_atoms_near_the_least": 7, "near_means_within_angstrom": 0.35}}, "in_the_top_angstrom_of_a_cell_of_the_bare_face": "2 Si and 2 Pd", "area_angstrom2": 78.3, "film_principal_strains": [-0.0115, -0.0418], "angle_as_laid_between_film_shortest_in_plane_bond_and_face_shortest_repeat_degrees": 0.0, "k_mesh": [5, 2, 1], "crystals": ["PdSi is indexed in Pnma, with a = 5.577 Å, b = 3.423 Å, c = 6.132 Å, as DFT relaxed it. It started from the Crystallography Open Database's entry 1527349, which PET-MAD relaxed first."], "structure_relaxed_by_PET_MAD": {"cell_angstrom": [[5.577, 0.0, 0.0], [0.0, 14.045, 0.0], [0.0, 0.0, 27.712]], "elements": ["Si", "Si", "Si", "Si", "Pd", "Pd", "Pd", "Pd", "Pd", "Pd", "Pd", "Pd", "Si", "Si", "Si", "Si", "Si", "Si", "Si", "Si", "Pd", "Pd", "Pd", "Pd", "Pd", "Pd", "Pd", "Pd", "Si", "Si", "Si", "Si", "Si", "Si", "Si", "Si", "Pd", "Pd", "Pd", "Pd", "Pd", "Pd", "Pd", "Pd", "Si", "Si", "Si", "Si", "Al", "Al", "Al", "Al", "Al", "Al", "Al", "Al", "Al", "Al", "Al", "Al", "Al", "Al", "Al", "Al", "Al", "Al", "Al", "Al", "Al", "Al", "Al", "Al", "Al", "Al", "Al", "Al", "Al", "Al", "Al", "Al", "Al", "Al", "Al", "Al", "Al", "Al", "Al", "Al", "Al", "Al", "Al", "Al", "Al", "Al", "Al", "Al"], "positions_angstrom": [[4.635, 6.199, 5.5], [4.635, 13.222, 5.5], [3.731, 2.688, 5.5], [3.731, 9.711, 5.5], [5.573, 1.294, 6.296], [5.573, 8.316, 6.296], [2.793, 4.805, 6.297], [2.793, 11.828, 6.297], [5.515, 4.104, 6.508], [5.515, 11.127, 6.508], [2.851, 0.593, 6.507], [2.851, 7.616, 6.507], [0.992, 6.2, 7.184], [0.992, 13.223, 7.184], [1.798, 2.689, 7.184], [1.798, 9.712, 7.184], [4.572, 0.63, 8.362], [4.572, 7.652, 8.362], [3.793, 4.141, 8.362], [3.793, 11.164, 8.362], [0.02, 2.733, 9.105], [0.02, 9.756, 9.105], [2.768, 6.244, 9.105], [2.768, 13.267, 9.105], [5.561, 5.626, 9.475], [5.575, 12.636, 9.422], [2.799, 2.119, 9.453], [2.801, 9.114, 9.467], [0.975, 0.7, 10.197], [0.991, 7.712, 10.313], [1.778, 4.218, 10.233], [1.823, 11.22, 10.192], [4.625, 2.261, 11.338], [4.661, 9.229, 11.366], [3.809, 5.783, 11.368], [3.768, 12.777, 11.288], [0.03, 4.374, 12.243], [0.064, 11.39, 12.041], [2.746, 0.831, 12.064], [2.807, 7.878, 12.173], [-0.063, 0.133, 12.371], [0.024, 7.21, 12.621], [2.83, 3.621, 12.336], [2.882, 10.705, 12.364], [0.951, 2.227, 13.12], [1.015, 9.418, 13.181], [1.944, 5.766, 13.132], [1.867, 12.839, 13.085], [4.33, 3.241, 14.679], [7.161, 3.202, 15.328], [5.63, 5.555, 15.014], [4.204, 7.896, 14.815], [8.516, 5.522, 15.374], [7.025, 7.86, 15.188], [5.56, 10.298, 15.311], [4.383, 12.476, 14.221], [8.448, 10.247, 15.081], [7.053, 12.58, 15.478], [5.599, 0.78, 15.101], [8.486, 0.772, 14.883], [4.242, 1.675, 17.378], [7.042, 1.633, 17.509], [5.62, 3.987, 17.486], [4.284, 6.358, 17.564], [8.454, 3.988, 17.619], [7.025, 6.326, 17.531], [5.641, 8.666, 17.496], [4.228, 11.031, 17.589], [8.445, 8.667, 17.495], [7.052, 10.99, 17.596], [5.616, 13.369, 17.6], [8.478, 13.389, 17.555], [4.255, 0.085, 19.908], [7.044, 0.085, 19.908], [5.65, 2.426, 19.908], [4.255, 4.767, 19.908], [8.438, 2.426, 19.908], [7.044, 4.767, 19.908], [5.65, 7.108, 19.908], [4.255, 9.448, 19.908], [8.438, 7.108, 19.908], [7.044, 9.448, 19.908], [5.65, 11.789, 19.908], [8.438, 11.789, 19.908], [4.255, 3.206, 22.212], [7.044, 3.206, 22.212], [5.65, 5.547, 22.212], [4.255, 7.888, 22.212], [8.438, 5.547, 22.212], [7.044, 7.888, 22.212], [5.65, 10.229, 22.212], [4.255, 12.57, 22.212], [8.438, 10.229, 22.212], [7.044, 12.57, 22.212], [5.65, 0.865, 22.212], [8.438, 0.865, 22.212]]}, "structure_relaxed_by_DFT": {"cell_angstrom": [[5.577, 0.0, 0.0], [0.0, 14.045, 0.0], [0.0, 0.0, 27.712]], "elements": ["Si", "Si", "Si", "Si", "Pd", "Pd", "Pd", "Pd", "Pd", "Pd", "Pd", "Pd", "Si", "Si", "Si", "Si", "Si", "Si", "Si", "Si", "Pd", "Pd", "Pd", "Pd", "Pd", "Pd", "Pd", "Pd", "Si", "Si", "Si", "Si", "Si", "Si", "Si", "Si", "Pd", "Pd", "Pd", "Pd", "Pd", "Pd", "Pd", "Pd", "Si", "Si", "Si", "Si", "Al", "Al", "Al", "Al", "Al", "Al", "Al", "Al", "Al", "Al", "Al", "Al", "Al", "Al", "Al", "Al", "Al", "Al", "Al", "Al", "Al", "Al", "Al", "Al", "Al", "Al", "Al", "Al", "Al", "Al", "Al", "Al", "Al", "Al", "Al", "Al", "Al", "Al", "Al", "Al", "Al", "Al", "Al", "Al", "Al", "Al", "Al", "Al"], "positions_angstrom": [[4.635, 6.199, 5.5], [4.635, 13.222, 5.5], [3.731, 2.688, 5.5], [3.731, 9.711, 5.5], [5.573, 1.294, 6.296], [5.573, 8.316, 6.296], [2.793, 4.805, 6.297], [2.793, 11.828, 6.297], [5.515, 4.104, 6.508], [5.515, 11.127, 6.508], [2.851, 0.593, 6.507], [2.851, 7.616, 6.507], [0.992, 6.2, 7.184], [0.992, 13.223, 7.184], [1.798, 2.689, 7.184], [1.798, 9.712, 7.184], [4.572, 0.63, 8.362], [4.572, 7.652, 8.362], [3.793, 4.141, 8.362], [3.793, 11.164, 8.362], [0.02, 2.733, 9.105], [0.02, 9.756, 9.105], [2.768, 6.244, 9.105], [2.768, 13.267, 9.105], [5.557, 5.63, 9.457], [5.564, 12.643, 9.414], [2.803, 2.117, 9.43], [2.806, 9.118, 9.429], [0.989, 0.698, 10.195], [0.998, 7.718, 10.29], [1.776, 4.212, 10.24], [1.814, 11.219, 10.199], [4.582, 2.28, 11.336], [4.621, 9.256, 11.356], [3.8, 5.789, 11.358], [3.764, 12.792, 11.295], [0.014, 4.382, 12.198], [0.06, 11.394, 12.051], [2.726, 0.852, 12.083], [2.766, 7.889, 12.142], [-0.074, 0.152, 12.342], [-0.019, 7.223, 12.57], [2.803, 3.654, 12.382], [2.87, 10.729, 12.375], [0.909, 2.251, 13.097], [1.0, 9.404, 13.149], [1.895, 5.8, 13.092], [1.847, 12.862, 13.079], [4.313, 3.185, 14.716], [7.149, 3.135, 15.355], [5.622, 5.514, 14.994], [4.208, 7.866, 14.834], [8.479, 5.48, 15.321], [7.01, 7.846, 15.209], [5.585, 10.237, 15.31], [4.418, 12.453, 14.227], [8.446, 10.211, 15.065], [7.04, 12.537, 15.473], [5.64, 0.776, 15.088], [8.503, 0.72, 14.896], [4.248, 1.669, 17.386], [7.046, 1.631, 17.578], [5.625, 3.99, 17.505], [4.277, 6.359, 17.514], [8.465, 3.981, 17.595], [7.034, 6.319, 17.56], [5.644, 8.653, 17.522], [4.228, 11.034, 17.56], [8.446, 8.668, 17.518], [7.055, 10.984, 17.611], [5.613, 13.362, 17.582], [8.468, 13.38, 17.56], [4.254, 0.084, 19.888], [7.043, 0.084, 19.888], [5.648, 2.425, 19.888], [4.254, 4.766, 19.888], [8.437, 2.425, 19.888], [7.043, 4.766, 19.888], [5.648, 7.107, 19.888], [4.254, 9.448, 19.888], [8.437, 7.107, 19.888], [7.043, 9.448, 19.888], [5.648, 11.789, 19.888], [8.437, 11.789, 19.888], [4.254, 3.205, 22.191], [7.043, 3.205, 22.191], [5.648, 5.546, 22.191], [4.254, 7.887, 22.191], [8.437, 5.546, 22.191], [7.043, 7.887, 22.191], [5.648, 10.228, 22.191], [4.254, 12.569, 22.191], [8.437, 10.228, 22.191], [7.043, 12.569, 22.191], [5.648, 0.864, 22.191], [8.437, 0.864, 22.191]]}, "notes_on_the_results": {"warnings": ["The first layer has been pulled out of shape. For 1 of its 12 Al, the nearest atom of the film's other layers is 3.63 Å away, against 2.78 Å as it was laid. Parting the film just behind that layer wasn't calculated.", "To fit the cell, the film's area is reduced by over 5%. The metal's surface energy is that strained film's. The comparison with measurements used unstrained ones, so it doesn't test this one.", "The work to part, the contact angle and any cap on the work of adhesion are the strained film's too. A thick film or a drop would shed the strain, and its values would need a less strained cell.", "By PET-MAD's energies of known phases, these two would react, by 0.27 eV an atom. This is their contact before any new phase has grown."]}, "run_times": ["search of a film's placings with PET-MAD (96 atoms): 67 s on 16 vCPUs (AMD EPYC).", "r²SCAN+rVV10 relaxation of a slab, 5 runs (48 to 96 atoms): 27 to 321 s each on 16 vCPUs (AMD EPYC, Intel Xeon).", "r²SCAN+rVV10 relaxation of a metal's crystal and slab, 4 runs (8 atoms): 7 to 27 s each on 16 vCPUs (AMD EPYC, Intel Xeon)."]}